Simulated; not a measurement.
{"formula": "Cu2RhBr6", "space_group": "C2/m", "property": "magnetocrystalline anisotropy and orbital moments", "method": {"name": "r²SCAN with spin–orbit coupling, by second variation with a local stand-in for r²SCAN's exchange–correlation kernel in the spins' response", "program": "dft", "known_error": "On 20 ferromagnetic metals in our tests, given their measured structures and orders, it had the measured easy direction for 15 and the anisotropy constant within a factor of two for 10, but another order can reverse its sign."}, "notes": ["These values belong to the calculated collinear order, which may well not be the real one, and another order would have others.", "The finest k-mesh has 1,800 points, with 123 empty bands and a smearing of 0.1 eV.", "An element's sites are numbered as they come in the structure.", "The remaining notes are on the crystal's structure and ground state.", "r²SCAN+U+rVV10 can choose the wrong magnetic order, or give one to a crystal that really has none."], "caution": "The crystal's structure or ground state is in some doubt; see the notes after the results.", "values": {"anisotropy_constant_MJ_per_m3": null}, "structure": {"cell": {"a": 14.04, "b": 3.621, "c": 8.636, "beta": 102.1}, "sites": [["Cu", "4i", 0.3277, 0, 0.6422], ["Rh", "2a", 0, 0, 0], ["Br", "4i", 0.1376, 0, 0.5363], ["Br", "4i", 0.173, 0, 0.1473], ["Br", "4i", 0.4601, 0, 0.1741]], "relaxed_in": "r²SCAN+U+rVV10 (U = 3 eV on Cu)", "starting_structure": "a calculated one from the Alexandria database"}, "ground_state": {"method": "r²SCAN+U+rVV10", "program": "dft", "energy_above_hull_meV_per_atom": 27, "magnetic_order": "ferromagnetic", "kind_of_order_is_decided_in_this_method": false}, "notes_on_the_results": {"notes": ["None of the figures below is given as a value, since it is an oxide or a halide that comes out as a metal, which is often false and then spoils the anisotropy.", "Spin–orbit coupling is added to the collinear state by second variation. In r²SCAN the spin moments within atomic spheres are Cu 0.31, Br1 0.09, Br2 0.07 μB. This calculation leaves out the U, so its moments and gap differ from the ground state's. The net spin moment gives μ₀M = 0.05 T.", "The easiest direction comes out as [−0.03 0 1]. Spins along b cost 0.046 meV per magnetic atom more, and along [1 0 0.43], the hardest, 0.163. The barrier between the first two is K = 0.069 MJ/m³, to within about 0.004 from the k-points and their smearing.", "Orbital moments within atomic spheres, in second variation, with the spins along [−0.03 0 1] and then along b, and positive where parallel to the atom's spin: Cu 0.011 and 0.015; Br1 0.008 and 0.004; Br2 0.002 and 0.002 μB.", "The remaining notes are on the crystal's structure and ground state.", "The magnetic order is undecided, since the lowest states are too close to rank with confidence.", "The crystal comes out as a metal with its U, which suits insulators: a U favours moments, and an order of charges or orbitals that would open a gap can be missed."]}, "run_times": {"this_property": ["r²SCAN single point with force-theorem magnetic anisotropy, 2 runs (9 atoms, 225 k-points, spin-polarised): 71 s and 9.0 min (1,800-point k-mesh for the non-self-consistent bands) on 16 vCPUs (Intel Xeon).", "pymatgen, Ewald sums of magnetic dipoles: 1 s on 4 vCPUs (AMD EPYC).", "Together these used 2.7 vCPU-hours."]}}